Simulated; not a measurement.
{"formula": "CuV3O8", "space_group": "P-1", "property": "surface energy and band edges", "of": {"face": "(0 0 1)", "terminations": ["Cu, with O at 0.40 Å beneath it as cut", "O, with O at 1.29 Å and V at 1.38 Å beneath it as cut"]}, "method": {"name": "r²SCAN on a slab, with HSE06 for the band edges that are marked so", "program": "dft", "known_error": "Magnets with a gap are untested, and on ten faces of other crystals ionisation energies were on average 0.8 eV too low in r²SCAN and 0.4 eV off in HSE06, and up to 1.7 and 1.1 too low."}, "notes": ["The slab was started in the crystal's magnetic order, and no other was tried at the face.", "The band edges are the crystal's own, and leave out the face's states in the gap, which either side may hold.", "The moments are sizes, for each element's outermost atoms, however deep those lie. Each is within a sphere whose radius is about 0.4 of its atom's shortest bond, so a change in that bond at the face changes the value by that alone.", "The cut breaks 8.6 Cu–O (1.91 to 1.97 Å) bonds per nm², for the two new faces together.", "The slab's two sides differ, so its energy and stress are their means, and any pair of numbers is in the order of the terminations.", "The slab's atoms weren't shaken in DFT, so any distortion that orders the orbitals at the face may have been missed. In our tests with a U on six faces whose ions have a choice of orbitals, shaking lowered two surface energies, by 12 and 23%.", "The slab is bare and stoichiometric. A learned potential (PET-OMat) chose its cut and starting positions, from which r²SCAN relaxed it, with its middle held. A reconstruction may have been missed.", "The remaining notes are on the crystal's structure and ground state.", "r²SCAN binds monovalent Cu in oxides too weakly against divalent Cu and the metal, by about 0.1 eV for each Cu atom in our test against measurement. So it makes Cu₂O unstable against CuO and Cu, though the real one is stable.", "r²SCAN can choose the wrong magnetic order, or give one to a crystal that really has none."], "caution": "Some of these results are doubtful; see the notes after them.", "values": {"mean_surface_energy_J_per_m2": 0.63, "ionisation_energy_eV": [5.94, 7.35], "electron_affinity_eV": [5.52, 6.93], "ionisation_energy_hse06_eV": [7.58, 8.6], "electron_affinity_hse06_eV": [5.18, 6.2], "empty_surface_states_below_conduction_bottom_eV": 0.15, "mean_tensile_surface_stress_averaged_over_directions_N_per_m": -0.9, "outer_atoms_move_out_from_slab_middle_A": [{"Cu": -0.45}, {"O": 0.12}], "moment_within_spheres_of_topmost_atoms_μB": [{"Cu": 0.01, "V": 0.04}, {"Cu": 0.63, "V": 0.0}], "their_moment_within_spheres_in_the_crystal_μB": [{"Cu": 0.61, "V": 0.03}, {"Cu": 0.61, "V": 0.03}]}, "structure": {"cell": {"a": 4.88, "b": 5.186, "c": 6.547, "alpha": 82.51, "beta": 88.49, "gamma": 66.7}, "sites": [["Cu", "1a", 0, 0, 0], ["V", "1b", 0, 0, 0.5], ["V", "2i", 0.3659, 0.3225, 0.7257], ["O", "2i", 0.2161, 0.2368, 0.9389], ["O", "2i", 0.2324, 0.2127, 0.5361], ["O", "2i", 0.2356, 0.8515, 0.2595], ["O", "2i", 0.2533, 0.6916, 0.6776]], "relaxed_in": "r²SCAN", "starting_structure": "a calculated one from the Open Quantum Materials Database", "slab": {"atoms": 72, "thickness_A": 19.5, "surface_cell": {"a": 5.19, "b": 9.06, "gamma": 98.4}}}, "ground_state": {"method": "r²SCAN", "program": "dft", "energy_above_hull_meV_per_atom": 27, "magnetic_order": "ferrimagnetic"}, "notes_on_the_results": {"notes": ["The surface stress isn't converged with thickness: a thinner slab gives -0.6 N/m.", "Another cut of this face gives 0.59 J/m².", "The remaining notes are on the crystal's structure and ground state.", "The crystal's relaxation began in space group C2/m with 12 atoms in the primitive cell, and didn't keep that symmetry.", "Without a U, the gap in r²SCAN of a compound with moments on an open d shell can be several times too narrow."]}, "run_times": {"this_property": ["The learned potential PET-OMat, first guess at the structure, which DFT may not use (24 atoms): 11 s on 4 vCPUs (AMD EPYC).", "The learned potential PET-OMat, screening and relaxations of candidate slabs, 4 runs: from 4.2 min (at most 96 atoms, 1 face) to 17 min (at most 96 atoms, 14 faces) on 16 vCPUs (AMD EPYC), summing to 35 min.", "r²SCAN relaxation in a fixed cell, 10 runs (spin-polarised, cell with vacuum): from 1.9 min (72 atoms, 12 k-points, 9 steps) to 7.2 min (72 atoms, 15 k-points, 12 steps) on 16 vCPUs, summing to 36 min.", "r²SCAN single point, 16 runs (spin-polarised): from 29 s (24 atoms, 120 k-points) to 4.9 min (48 atoms, 55 k-points, cell with vacuum) on 16 vCPUs, summing to 30 min.", "HSE06 single point with band energies (12 atoms, 48 k-points, bands at 6 k-points, spin-polarised): 47 s on 16 vCPUs (AMD EPYC).", "r²SCAN single point with band energies (12 atoms, 48 k-points, bands at 1 k-point, spin-polarised): 11 s on 4 vCPUs (AMD EPYC).", "r²SCAN single point with band energies, 4 runs (spin-polarised): from 10 s (12 atoms, 140 k-points, bands at 1 k-point) to 4.7 min (72 atoms, 24 k-points, bands at 22 k-points, cell with vacuum) on 16 vCPUs, summing to 12 min.", "HSE06 single point, 3 runs (48 atoms, 8 k-points, spin-polarised, cell with vacuum): 73 min to 4.3 h each on 16 vCPUs (AMD EPYC), summing to 6.7 h.", "HSE06 single point, unfinished (72 atoms, 6 k-points, spin-polarised, cell with vacuum): 5.2 h on 16 vCPUs (AMD EPYC).", "Together these used 220 vCPU-hours.", "These runs were for 4 cuts of its faces together."]}}